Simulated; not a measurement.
{"material": "amorphous Si₈₀Al₂₀ oxide", "nominal_atomic_percent": {"Al": 6.9, "O": 65.52, "Si": 27.59}, "how_its_cells_were_made": "The learned potential PET-MAD-S 1.6 cooled 6 melts of about 100 atoms (starting temperature 4100 to 4400 K) at 90 to 97 K/ps, with its pressure corrected to DFT's, to 45% of their starting temperature, and then to 300 K in a few ps. VASP, in r²SCAN+rVV10 without spin, then relaxed each glass's atoms and volume at 0 K. Springs kept the hot anions from pairing. So fast a quench leaves more disorder than a real glass has, and the composition may really crystallise or unmix.", "cell": "Number 4 of 6. One cell's values scatter about the glass's.", "atoms_in_the_cell": {"Al": 8, "O": 68, "Si": 28}, "structure": {"method": "A learned potential's quench, last relaxed in r²SCAN+rVV10 by our DFT code.", "cubic_cell_side_angstrom": 11.407, "positions_angstrom": {"Al": [[9.18, 2.96, 2.89], [9.1, 10.84, 6.53], [6.44, 11.13, 5.83], [5.46, 5.15, 2.82], [4.8, 7.56, 3.84], [2.18, 1.68, 3.72], [7.65, 8.21, 5.45], [5.21, 4.15, 10.98]], "O": [[8.87, 2.92, 4.58], [2.27, 10.34, 11.24], [6.11, 6.85, 2.74], [0.42, 8.94, 0.99], [5.3, 2.28, 5.91], [7.79, 0.83, 6.06], [10.89, 6.81, 2.13], [3.66, 4.34, 5.97], [2.95, 0.12, 3.4], [3.53, 2.79, 3.88], [3.12, 0.93, 6.3], [1.58, 5.45, 7.16], [10.1, 1.25, 6.24], [3.7, 3.47, 10.57], [5.26, 11.32, 7.27], [1.77, 5.65, 4.55], [5.86, 7.57, 5.37], [3.51, 6.94, 6.07], [8.47, 7.28, 6.59], [6.52, 2.95, 11.07], [5.49, 5.73, 10.34], [0.24, 3.4, 0.16], [11.22, 11.21, 3.3], [10.05, 5.43, 0.01], [2.63, 1.08, 9.85], [11.39, 0.07, 0.65], [2.19, 3.23, 8.43], [1.03, 1.93, 5.06], [9.74, 1.58, 2.08], [9.22, 10.44, 1.72], [0.23, 8.71, 3.71], [1.15, 2.26, 2.4], [1.31, 10.43, 5.38], [4.98, 8.7, 7.56], [8.53, 3.1, 7.24], [0.85, 0.68, 7.39], [5.3, 11.06, 4.62], [7.63, 8.44, 1.19], [4.48, 0.52, 0.16], [11.4, 9.88, 9.93], [3.91, 8.99, 3.82], [8.9, 9.61, 10.61], [3.93, 6.03, 3.22], [9.44, 10.6, 8.2], [9.55, 3.46, 9.73], [7.52, 7.05, 9.06], [10.11, 10.02, 5.4], [7.81, 3.54, 2.04], [4.31, 10.36, 9.57], [0.01, 3.29, 7.16], [6.16, 1.49, 1.89], [7.54, 9.82, 6.13], [1.97, 7.33, 2.39], [5.11, 10.45, 2.15], [7.14, 4.47, 8.83], [8.46, 6.08, 2.06], [1.69, 4.78, 2.01], [8.09, 8.13, 3.8], [0.35, 4.82, 9.39], [9.92, 8.06, 8.73], [4.48, 2.12, 8.41], [10.49, 4.22, 2.34], [5.73, 4.27, 4.26], [5.47, 6.15, 7.69], [2.79, 10.13, 7.49], [9.44, 5.49, 8.15], [5.37, 4.15, 1.42], [6.95, 10.88, 0.36]], "Si": [[8.86, 7.02, 8.11], [0.66, 10.18, 11.38], [0.23, 1.85, 6.43], [1.96, 11.21, 6.61], [6.59, 2.92, 1.25], [4.22, 10.56, 3.52], [10.74, 4.25, 10.51], [1.0, 4.23, 8.05], [3.39, 11.27, 10.59], [8.67, 4.1, 8.49], [6.39, 5.89, 9.03], [2.62, 5.56, 5.94], [4.31, 10.08, 8.01], [2.28, 5.89, 3.03], [4.55, 3.4, 4.94], [9.93, 5.66, 1.6], [4.95, 7.31, 6.74], [7.65, 7.44, 2.44], [11.39, 10.11, 4.47], [8.19, 9.86, 0.61], [10.4, 0.15, 1.95], [4.48, 1.41, 6.99], [0.63, 3.57, 1.73], [3.23, 2.52, 9.4], [9.9, 9.58, 9.34], [8.75, 2.17, 5.97], [5.7, 0.13, 1.14], [0.52, 8.03, 2.29]]}}, "density": {"method": "The volume that VASP's r²SCAN+rVV10 gave after the learned potential's quench.", "known_error": "It was 4% from the measured density (root mean square) in 45 oxide glasses and dense films.", "g_per_cm3": 2.34}, "thermal_conductivity": {"method": "Calculated by the harmonic theory of Allen and Feldman, in r²SCAN+rVV10 without spin, by our plane-wave PAW DFT code. That relaxed the cell's atoms again at its volume, to 0.003 eV/Å, and found its force constants by perturbation theory, at 500 eV and Γ. They were interpolated to 4×4×4 wavevectors, with the long-ranged forces of the Born charges. A mode's diffusivity sums its couplings to the others by the heat flux, and we gave that sum's delta function a Gaussian's standard deviation of 1.4 meV, which is four spacings of the lower half of the modes. The modes have Bose–Einstein statistics, and the structure is frozen at every temperature. Anharmonicity, the long free paths of sound waves, any electrons' heat and a film's interfaces are left out.", "known_error": "It usually reads low, and it failed its check on films. For about 55 bulk oxide glasses at room temperature, it gave a median 0.8 of the measured value, and 0.65 to 1.1 for eight in ten. About a quarter of those were measured as diffusivities, which we multiplied by our own heat capacities. For 19 oxide and nitride films the median was 0.8 too, but that range was 0.5 to 1.6, and it predicted the changes between one laboratory's films no better than assuming none. In–Zn and In–Ga–Zn oxides read 0.45 to 0.75, and no oxide of Hf or Zr could be checked. Other temperatures are nearly unchecked, and the cold values can be much lower still, as Si₃N₄'s was at 100 K.", "at_300_k_w_per_m_k": 1.0, "along_x_y_and_z_at_300_k_w_per_m_k": [0.923, 1.02, 1.06], "by_temperature_w_per_m_k": {"100 K": 0.49, "150 K": 0.688, "200 K": 0.825, "250 K": 0.925, "300 K": 1.0, "400 K": 1.1, "500 K": 1.17, "600 K": 1.21}}, "dielectric_response": {"method": "Perturbation theory in r²SCAN+rVV10 by our DFT code, on a shifted 2×2×2 mesh, with the ions' part from the harmonic modes at Γ. One soft mode can dominate that part in a cell.", "known_error": "These weren't themselves checked against measurements. In 356 oxide cells both constants were a median 2% above those of a method in VASP, whose static constant erred by about 25% against measured oxides. That one was 1.6 to 1.8 times too high for five of nine films with much La or Zr, and only 0.4 to 0.6 of the four highest measured constants, those of Nb₂O₅, SrTa₂O₆, LaLuO₃ and a bismuth borate.", "electronic_dielectric_constant": 2.23, "static_dielectric_constant": 4.4, "mean_born_charges_e": {"Al": 2.7, "O": -1.63, "Si": 3.19}}, "run_times": ["r²SCAN+rVV10 relaxation, perturbation theory with a field and Allen–Feldman sums in our DFT code (104 atoms): 484 s on 16 vCPUs (AMD EPYC)."]}